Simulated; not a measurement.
{"formula": "RbSc(SeO3)2", "space_group": "P6_3mc", "property": "relaxed structure and ground state", "method": {"name": "r²SCAN", "program": "dft", "in_general": "The crystal is relaxed with density functional theory in a plane-wave PAW code, using r²SCAN, a meta-GGA functional, with spin. DFT starts from a learned potential's guess (PET-MAD or PET-OMat) where that lies near the starting structure, and from the starting structure too where the guess goes far. A few collinear magnetic orders are tried wherever a moment survives, and the relaxation keeps the starting symmetry unless such an order lowers it. All this is at 0 K, for perfectly ordered crystals, without zero-point energy, spin–orbit coupling, a Hubbard U or long-range dispersion forces."}, "structure": {"cell": {"a": 5.622, "c": 12.263}, "sites": [["Rb", "2b", "1/3", "2/3", 0], ["Sc", "2b", "1/3", "2/3", 0.3092], ["Se", "2a", 0, 0, 0.3441], ["Se", "2b", "1/3", "2/3", 0.6527], ["O", "6c", 0.1559, 0.8441, 0.4084], ["O", "6c", 0.4904, 0.5096, 0.7119]], "relaxed_in": "r²SCAN", "starting_structure": "a measured one from the Crystallography Open Database", "before_relaxation": {"space_group": "P6_3mc", "cell": {"a": 5.593, "c": 12.233}, "sites": [["Rb", "2b", "1/3", "2/3", 0], ["Sc", "2b", "1/3", "2/3", 0.31], ["Se", "2a", 0, 0, 0.346], ["Se", "2b", "1/3", "2/3", 0.6551], ["O", "6c", 0.1559, 0.8441, 0.4097], ["O", "6c", 0.4894, 0.5106, 0.7129]]}}, "values": {"volume_Å3_per_atom": 16.78, "density_g_per_cm3": 3.8, "formation_energy_eV_per_atom": -1.889, "cohesive_energy_eV_per_atom": 4.58, "band_gap_eV": 4.72, "least_direct_gap_eV": 4.73, "magnetic_order": "none"}, "measured": ["Measured at 298 K: a = 5.593 Å and c = 12.233 Å (Song and Ok, Inorganic Chemistry, 2015; COD 4342920). The relaxed volume is 1.3% larger. In the measured cell, the relaxed fractional coordinates put every atom within 0.02 Å of its measured place."], "notes_on_the_results": {"notes": ["Relaxed RbSc(SeO₃)₂: space group P6_3mc, 20 atoms in the primitive cell, 16.78 Å³ per atom, 3.80 g/cm³", "Neighbours: Rb has 9 O (6 at 3.03 and 3 at 3.11 Å). Sc has 6 O (3 at 2.09 and 3 at 2.11 Å) [ScO₆ octahedron]. Se1 has 3 O at 1.71 Å [SeO₃ trigonal pyramid]. Se2 has 3 O at 1.69 Å [SeO₃ trigonal pyramid]. O1 has 1 Se at 1.71 Å, 1 Sc at 2.11 Å (Se–O–Sc 117°) and 2 Rb at 3.03 Å. O2 has 1 Se at 1.69 Å, 1 Sc at 2.09 Å (Se–O–Sc 171°) and 1 Rb at 3.11 Å. The shortest Rb–Sc distance is 3.79 Å.", "Formation energy: −1.889 eV per atom, from bcc Rb (space group Im-3m), hcp Sc (space group P6_3/mmc, ferromagnetic in r²SCAN, unlike the real metal; the moments lower it by about 40 meV per atom), trigonal Se (space group P3_121) and O₂ molecules.", "Magnetism: no moments survive from a start with parallel spins.", "Band gap (r²SCAN): 4.72 eV, indirect, from a point near k = (0.12, 0, 0) to Γ. At their nearest, the two edges' k-points lie 0.16 Å⁻¹ apart. The least direct gap is 4.73 eV, at Γ. Here k is in the reciprocal axes of the conventional cell."]}, "run_times": {"this_calculation": ["r²SCAN single point, 2 runs (20 atoms): 12 s (147 k-points) and 14 s (32 k-points, spin-polarised) on 4 vCPUs (AMD EPYC).", "r²SCAN relaxation (20 atoms, 32 k-points, 5 steps): 11 s on 4 vCPUs (AMD EPYC).", "r²SCAN single point with band energies (20 atoms, 32 k-points, bands at 37 k-points): 12 s on 16 vCPUs (Intel Xeon).", "r²SCAN single point with band energies (20 atoms, 32 k-points, bands at 13 k-points): 14 s on 4 vCPUs (AMD EPYC).", "Together these used 6.6 vCPU-minutes."]}}